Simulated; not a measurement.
{"fragment": "AlBr3", "formula": "AlBr3", "face": "γ-TiAl(110)", "about": "Part of a network of reactions for the thermal atomic layer deposition of TiAl on itself. The slab was cut from the crystal at rev-vdW-DF2's lattice (a = 2.808, c = 4.064 Å), and is 8.4 Å thick, with its lowest 57% of atoms held and Al outermost. Its indices are those of the usual four-atom cell, whose a is √2 times that one. In rev-vdW-DF2 it had the lowest surface energy, by only 1 to 3%, of 8 endings of 5 low-index faces that aren't polar, each in its smallest cell, at chemical potentials midway between those of the film's equilibria with its two neighbouring solids. In rev-vdW-DF2's tests of this slab with Cl, CO and an adatom, a finer k-mesh than the energies' moved an energy of adsorption by up to 0.02 eV (1.3%), a wider cell (where the site was the same) by 0.02 eV (1.4%), and more held layers by 0.09 eV (6.0%), where the percentages are of those energies' mean size. The film is taken to be this form of the crystal, though it may grow in another, or be amorphous. The clean slab has no moment in rev-vdW-DF2, but r²SCAN+rVV10 has a magnetic state that is 5 meV an atom lower, which isn't used.", "method": "Plane-wave PAW DFT. rev-vdW-DF2 made the structures and vibrations, from starts that learned potentials proposed, and r²SCAN+rVV10, optB88-vdW and RPBE are single points on those structures. optB88-vdW is close kin to rev-vdW-DF2, so their agreement shows little, and RPBE has no dispersion, so it binds large fragments too weakly. A star marks what is adsorbed. Each fragment is alone in its cell on a clean face, where a film that grows is crowded and rough. Energies are electronic, with no zero-point energy unless they say so. The slab is Al48Ti36, with its lowest 48 atoms held, in a cell of 1.37 nm² by 25 Å, with a dipole correction. Its k-mesh is 2×2 shifted for structures and 3×3 for energies, which are extrapolated from a Gaussian smearing of 0.2 eV. Each energy had a search for lower electronic states. rev-vdW-DF2's also tested for a magnet, and the other methods have spin only where it found one. Free molecules and solids were relaxed in rev-vdW-DF2 too, in cells and meshes of their own, and each method has one cutoff for them and the slab. Atoms count as bonded within 1.22 times the sum of their covalent radii plus 0.1 Å, and hollows of different stacking aren't told apart. Wavenumbers are with the slab held still, so by the reduced mass the stretch of a bond to one of its atoms is too low, by up to about half where that atom is much the lighter.", "search": "The learned potential PET-MAD relaxed 112 starts, which were made by docking it at random sites. It then tried 64 changes to the lowest. Another learned potential relaxed 144 more starts. DFT relaxed 4 of the proposed structures.", "known_errors": ["Against 9 binding energies of H, O and small molecules on Ru, Rh and Ir, derived from measurements, the mean absolute error was 0.33 eV (29% of the mean size) in rev-vdW-DF2, 0.49 (43%) in r²SCAN+rVV10, 0.33 (29%) in optB88-vdW and 0.29 (25%) in RPBE. In rev-vdW-DF2, all of them were too strong. RPBE's error is mostly that of NH₃ and two alkanes, which it binds too weakly or not at all. In rev-vdW-DF2, 7 differences between them of over 0.2 eV (0.61 on average) were 25% off, and 100% had the right sign. So rev-vdW-DF2 missed our pass mark (0.2 eV and 25%, with differences under 50% off and 85% right in sign). Trends between faces are barely tested. No measured case had a halogen, a precursor or a large ligand, or was on Mo or a compound.", "In all 26 whole reactions that were checked against tabulated enthalpies (of metal halides, carbonyls and RuO₄), all four methods put the way from the gaseous precursor to the film too far uphill, by a mean 1.6 to 1.9 eV a molecule (47% to 57% of the mean size). Their spread doesn't show this error, and how it's shared among the steps is unknown.", "A random 75 early fragments were searched again, about three times as hard and from another seed. In rev-vdW-DF2 that found a state over 0.1 eV lower (3% of a mean formation energy) in 6 of them, by at most 0.8 eV. The larger ones among them had had about 50 to 65 starts on PET-MAD, where later ones have 112."], "first_starts_that_became_something_else_on_PET-MAD": {"AlBr2* + Br*": 13}, "adsorption_energy_eV": {"reaction": "AlBr3(g) → AlBr3*", "rev-vdW-DF2": -2.12, "r²SCAN+rVV10": -2.23, "optB88-vdW": -2.1, "RPBE": -1.25, "range": "0.98 eV, 51% of their mean size (0.13 eV without RPBE)", "signs": "agree"}, "formation_energy_eV": {"reaction": "Al(solid) + 3 HBr(g) → AlBr3* + 1.5 H2(g)", "rev-vdW-DF2": -5.11, "r²SCAN+rVV10": -5.35, "optB88-vdW": -5.36, "RPBE": -4.16, "range": "1.20 eV, 24% of their mean size (0.25 eV without RPBE)", "signs": "agree"}, "desorption": {"about": "Whole, by detailed balance with an ideal gas, assuming that every collision sticks with no barrier, on 15 sites a nm². It may react sooner. The adsorbate's atoms vibrate harmonically on a rigid slab, with imaginary modes and those under 50 cm⁻¹ raised to that, which understates the entropy of what is loosely bound.", "°C": [200, 300, 400], "rev-vdW-DF2_zero_point_change_on_adsorbing_eV": 0.0, "free_energy_of_adsorption_at_10_Pa_eV": {"rev-vdW-DF2": [-0.82, -0.56, -0.31], "r²SCAN+rVV10": [-0.93, -0.68, -0.42], "optB88-vdW": [-0.8, -0.54, -0.29], "RPBE": [0.05, 0.31, 0.56]}, "log10_rate_constant_per_s": {"rev-vdW-DF2": [-5.0, -1.3, 1.3], "r²SCAN+rVV10": [-6.2, -2.3, 0.5], "optB88-vdW": [-4.8, -1.1, 1.4], "RPBE": [4.2, 6.3, 7.8], "range": [10.4, 8.6, 7.3], "range_without_RPBE": [1.4, 1.2, 0.9]}}, "in_rev-vdW-DF2": {"bonded": "Al to 4 Al and 1 Ti; Br to 1 Al (×3)", "bonds_to_the_slab_Å": {"Al1–Ti(s)": [2.68], "Al1–Al(s)": [2.77, 2.87, 2.88, 3.05], "Br2–Al(s)": [2.69], "Br3–Al(s)": [2.54], "Br4–Al(s)": [2.74]}, "own_bonds_Å": {"Al1–Br2": 2.46, "Al1–Br3": 2.57, "Al1–Br4": 2.46}, "bader_charge_e": -1.3, "bader_charges_e": {"Al1": 1.08, "Br2": -0.8, "Br3": -0.8, "Br4": -0.79}, "work_function_eV": {"clean": 4.29, "with_it": 4.75}, "d_band_centre_of_the_bonded_atoms_when_clean_eV": 1.13, "largest_move_of_a_slab_atom_Å": 0.17, "wavenumbers_cm-1": "28 37 41 69 80 90 105 116 128 221 289 317", "poses_and_their_eV_above_it_on_the_structures_mesh": [["Al to 4 Al and 1 Ti; Br to 1 Al (×3)", 0.0], ["Al to 4 Al and 1 Ti; Br to 1 Al (×2)", 0.02]], "structure_Å": "Al1 0.00 0.00 1.45; Br2 1.96 -0.73 2.75; Br3 -1.64 -1.62 2.59; Br4 -1.04 1.87 2.66; Ti(s) 0.07 0.15 -1.22; Al(s) 2.15 1.58 -0.03; Al(s) -1.98 1.61 0.11; Al(s) -2.07 -1.27 0.11; Al(s) 2.22 -1.23 0.12"}, "run_times": ["a search for a fragment's poses with the learned potential PET-MAD (88 atoms): 1,295 s on 16 vCPUs (Intel Xeon).", "relaxations with a learned potential, and not DFT (88 atoms): 8 s on one shared H100.", "rev-vdW-DF2 relaxation of a slab, 5 runs (84 to 88 atoms): 24 to 70 s each on 16 vCPUs (AMD EPYC, Intel Xeon).", "rev-vdW-DF2 single point on a slab, with a search for lower electronic states, 4 runs (84 to 88 atoms): 22 to 274 s each on 16 vCPUs (AMD EPYC).", "r²SCAN+rVV10 single point on a slab, with a search for lower electronic states, 2 runs (84 to 88 atoms): 85 to 211 s each on 16 vCPUs (AMD EPYC, Intel Xeon).", "optB88-vdW single point on a slab, with a search for lower electronic states, 2 runs (84 to 88 atoms): 35 to 61 s each on 16 vCPUs (AMD EPYC, Intel Xeon).", "RPBE single point on a slab, with a search for lower electronic states, 2 runs (84 to 88 atoms): 26 to 29 s each on 16 vCPUs (AMD EPYC).", "rev-vdW-DF2 force constants of an adsorbate by finite differences in the DFT code (88 atoms): 310 s on 16 vCPUs (AMD EPYC)."]}